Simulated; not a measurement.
{"formula": "BaIrF6", "space_group": "R-3", "property": "Bader charges", "method": {"name": "r²SCAN, with Bader's analysis of the density", "program": "our DFT code", "known_error": "In our tests on over 100 crystals, our DFT code's and VASP's mean charges of an element differed by 0.01 e in the median, and by about 0.3 e at most, in perchlorates, where our DFT code's match a calculation with all the electrons."}, "notes": ["A Bader charge is not an oxidation state: in a salt it's usually smaller, and in an alloy it also counts how the atoms share the space.", "Our own script averages the atoms' charges, and gives any maximum of the density on a bond between two like atoms of a non-metal or metalloid to those atoms.", "The values leave out spin–orbit coupling.", "The remaining notes are on the crystal's structure and ground state.", "A crystal with this formula and space group has been made, but this one began from another, predicted structure, and needn't have the same arrangement of atoms.", "With spin–orbit coupling a gap in r²SCAN is usually too narrow, so it needn't be nearer the real one than the gap without.", "The magnetic orders were compared without spin–orbit coupling, which is strong on Ir, and can change which is lowest.", "r²SCAN can choose the wrong magnetic order, or give one to a crystal that really has none."], "caution": "The crystal's structure or ground state is in some doubt; see the notes after the results.", "structure": {"cell": {"a": 5.422, "c": 15.48}, "sites": [["Ba", "3a", 0, 0, 0], ["Ir", "3b", 0, 0, 0.5], ["F", "18f", 0.0168, 0.4225, 0.0917]], "relaxed_in": "r²SCAN", "starting_structure": "a calculated one from the Alexandria database"}, "values": {"mean_charges_e": {"Ba": 1.79, "Ir": 2.15, "F": -0.66}, "mean_basin_volumes_Å3": {"Ba": 26.0, "Ir": 12.2, "F": 15.4}}, "ground_state": {"method": "r²SCAN", "program": "our DFT code", "energy_above_hull_meV_per_atom": 68, "magnetic_order": "ferromagnetic", "kind_of_order_is_decided_in_this_method": false}, "notes_on_the_results": {"notes": ["The remaining notes are on the crystal's structure and ground state.", "The crystal lies 68 meV per atom above another structure of this formula, a measured one (COD 2016268) in space group R-3 too but with its atoms arranged differently.", "The magnetic order is undecided, since the lowest states are too close to rank with confidence.", "The gap depends on the order: in r²SCAN and on the same k-points, another state, with opposed spins and no net moment, has a gap that is 0.12 eV wider.", "Without a U, the gap in r²SCAN of a compound with moments on an open d shell can be several times too narrow.", "Spin–orbit coupling takes the ground state's largest spin moment from 0.52 to 0.32 μB."]}, "run_times": {"this_property": ["Our DFT code, r²SCAN single point with Bader charges (8 atoms, 400 k-points, spin-polarised): 41 s on 4 vCPUs (AMD EPYC)."]}}